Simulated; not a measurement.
{"formula": "Ca2RuIr3Ge4", "space_group": "P-4m2", "property": "plasma frequency and Fermi velocity", "method": {"name": "r²SCAN", "program": "The DFT code and BoltzTraP2 26.3.1", "known_error": "In our tests on 28 metals, its plasma frequencies missed the measured ones by 13% in the median and were mostly too high, most of all in the magnets Fe and FeSn, at 1.7 and 2.6 times the measured."}, "notes": ["BoltzTraP2 interpolated the bands from 126 irreducible k-points. The sums over the Fermi surface are at 300 K, without spin–orbit coupling. The plasma frequency is Drude's, unscreened. All electrons are taken to have one mean free path λ, which isn't calculated. Correlations that make electrons heavier are left out."], "values": {"plasma_frequency_eV": 4.22, "rms_fermi_velocity_1e5_m_per_s": 5.46, "resistivity_times_mean_free_path_1e-16_ohm_m2": 16.1, "lowest_plasma_frequency_eV": 2.8, "highest_plasma_frequency_eV": 4.77, "resistivity_times_mean_free_path_along_best_axis_1e-16_ohm_m2": 12.8, "resistivity_times_mean_free_path_along_worst_axis_1e-16_ohm_m2": 32.7}, "structure": {"cell": {"a": 4.259, "c": 9.927}, "sites": [["Ca", "2g", 0, 0.5, 0.2444], ["Ru", "1a", 0, 0, 0], ["Ir", "1b", 0.5, 0.5, 0], ["Ir", "2g", 0, 0.5, 0.6275], ["Ge", "1c", 0.5, 0.5, 0.5], ["Ge", "1d", 0, 0, 0.5], ["Ge", "2g", 0, 0.5, 0.8767]], "relaxed_in": "r²SCAN", "starting_structure": "a calculated one from the Alexandria database"}, "ground_state": {"method": "r²SCAN", "program": "dft", "energy_above_hull_meV_per_atom": 52, "magnetic_order": "none"}, "notes_on_the_results": {"notes": ["The plasma frequency is 4.77 eV in the ab plane and 2.80 along c, with a root mean square of 4.22. On their own k-mesh, these sums have 0.41 states per eV and atom at the Fermi level.", "The resistivity times λ is 12.8 × 10⁻¹⁶ Ω m² in the ab plane and 32.7 along c, with a harmonic mean of 16.1."]}, "run_times": {"this_property": ["r²SCAN single point with band energies (10 atoms, 256 k-points, bands at 50 k-points): 31 s on 4 vCPUs (AMD EPYC).", "r²SCAN single point with band energies, 2 runs (10 atoms, 256 k-points): 15 s (bands at 126 k-points) and 30 s (bands at 320 k-points) on 16 vCPUs (AMD EPYC).", "BoltzTraP2, band interpolation and Boltzmann transport, 2 runs (10 atoms, 10 bands): 6 s (50 irreducible k-points) and 7 s (126 irreducible k-points) on 4 vCPUs (AMD EPYC).", "Together these used 15 vCPU-minutes."]}}